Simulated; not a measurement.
{"material": "amorphous SiO₂/largely crystalline HfO₂ with an oxide layer of 50% Cs and 50% Gd", "family": "dipole layers between amorphous silica and largely crystalline hafnia", "design": {"dopant": "Gd", "codopant": "Cs", "share": 50}, "added_cations_1e14_per_cm2": {"Cs": 3.63, "Gd": 3.63}, "method": "Learned potentials made this structure. NEP89 quenched the two films, and PET-MAD relaxed them, and then, with every mass set to 25 u, melted the middle of the stack at 5000 K, held it at 3200 K for 4.5 ps, cooled it to 1400 K in 9 ps and then to 100 K, and relaxed it. r²SCAN in VASP at 420 eV (PAW, Γ point, dipole correction) then relaxed it for up to 12 steps, towards 0.12 eV/Å. Atoms tagged 0 stayed where the potentials put them, and those tagged 2 moved as one body. A threshold shift is the vacuum step of a blank, which is the same stack with a layer of HfO₂, less this stack's. The learned potential is poor for open 4f shells, so it melted Y in place of Gd, and only the DFT relaxation tells the two apart. There Gd is trivalent, with its 4f electrons held in the core, so their levels are left out of the gap. Our DFT code has no PAW file of Eu, Gd or Yb with 4f in the core, so VASP calculated these cells. The undoped ones are our DFT code's.", "check_against_measurements": "This method missed its check: for six elements, differences between mean shifts were 0.32 V off, where 0.25 was allowed and predicting no change gives 0.44. That supports a large change's direction, and not its size. The other quantities are unchecked. No measured shift was compared for Cs. Measured with Gd alone, in other stacks: about −0.35 V from a cap of unknown dose, though +0.11 V without the gate's silicon overlayer (Caraveo-Frescas et al., Applied Physics Letters, 2012).", "limits": "There is no silicon channel, gate metal or fixed charge, and the layer was put at the interface by hand. The potentials have no explicit long-range electrostatics. PET-MAD's energies favour large dipoles more than r²SCAN's do, so it probably exaggerates differences between layers. The slab's free faces can set its gap. The melt's height is fixed by an assumed volume for each oxide, which the added thickness mostly repeats.", "note": "This is one small glass. Its step scatters from glass to glass by 0.6 to 1.2 V, depending on the layer, so only the mean of many is a prediction. A state's shares are of its weight inside VASP's PAW spheres, and another division would give other shares.", "zero_of_the_shifts": "The blank only adds HfO₂ to HfO₂, which should shift nothing, yet its vacuum step lies 0.26 ± 0.05 V from that of the stack with no layer, for an unknown cause. So the zero of these shifts is unsure by about that much, and those from the blank were mostly more negative than the measured ones.", "threshold_shift_of_all_cells_V": {"mean": -1.103, "standard_error": 0.09, "cells": 126, "mean_from_the_stack_with_no_layer": -0.842}, "r2SCAN": {"vacuum_step_hafnia_less_silica_eV": -0.783, "slab_gap_eV": 3.897, "highest_filled_state_shares": {"O": 0.88, "Si": 0.0, "Hf": 0.02, "Gd": 0.1, "Cs": 0.01}, "lowest_empty_state_shares": {"O": 0.15, "Si": 0.0, "Hf": 0.85, "Gd": 0.0, "Cs": 0.0}, "threshold_shift_V": 0.049, "largest_force_left_eV_per_angstrom": 0.375, "dopants": {"Cs": {"effective_coordination_number": 7.94, "oxygen_bond_angstrom": 3.213, "share_of_its_oxygens_on_Si": 0.68, "share_of_its_oxygens_on_Hf": 0.32}, "Gd": {"effective_coordination_number": 4.98, "oxygen_bond_angstrom": 2.24, "share_of_its_oxygens_on_Si": 0.22, "share_of_its_oxygens_on_Hf": 0.78}}, "Si_O_Si_bridges": 46, "oxygens_on_one_Si": 5, "O_O_bonds": 0}, "structure_from_the_learned_potentials": {"cell_angstrom": [10.5, 10.5, 30.0], "elements": "O O Si O O O O O O O Si O O O Si Si O O Si Si O O Si Si O O Si O Si Si O Si Si Si Si Si O Si Si O Si O Si O O O O O Si O O O O O O Si O O O O O O O Si O O Si O O O O O O Hf Hf Hf O O O Hf O O O O O Hf O O O Hf Hf Hf O O O Hf O O O O O Hf O O O O O O O Hf O O O O Hf O Hf O O Hf Hf O O O Hf O O O O O Hf O Hf Hf Hf Hf O Hf O O O Hf O Hf Gd O O O Cs O Cs O O Gd O Cs Cs Gd O Gd", "tags": "1010001011010010111101101000001110001111111110101111000010000010000101112211222121112211111212222121121221212212111112122111222222211112111222211111111111111111", "positions_angstrom": [[8.456, 8.951, 10.039], [10.096, 2.97, 6.154], [1.144, 9.655, 11.401], [10.276, 7.886, 8.277], [8.275, 9.634, 7.634], [0.673, 5.413, 7.396], [8.497, 5.036, 10.366], [6.567, 9.819, 5.489], [1.206, 6.38, 9.831], [2.83, 9.91, 14.401], [7.968, 6.648, 6.503], [6.935, 1.87, 12.44], [10.433, 0.871, 7.698], [6.603, 4.826, 8.495], [6.359, 7.361, 12.23], [10.237, 1.318, 6.144], [4.792, 3.29, 13.116], [1.147, 0.362, 12.472], [8.597, 1.769, 12.428], [1.994, 5.186, 10.756], [8.426, 7.992, 5.647], [3.441, 2.163, 11.162], [6.294, 3.397, 12.485], [3.906, 7.888, 8.053], [3.187, 6.379, 11.241], [9.047, 0.356, 5.519], [1.273, 0.52, 8.529], [5.052, 3.951, 6.673], [8.095, 9.594, 6.021], [8.754, 8.41, 8.586], [6.165, 3.861, 10.912], [3.678, 7.887, 11.058], [3.076, 2.74, 9.684], [2.573, 0.771, 5.99], [4.541, 2.48, 7.124], [5.128, 10.182, 6.154], [2.508, 8.85, 11.607], [1.858, 0.613, 13.941], [8.838, 9.156, 11.599], [7.664, 8.371, 12.348], [6.904, 5.077, 10.109], [5.003, 8.264, 11.948], [3.274, 3.004, 12.57], [2.859, 4.316, 9.654], [2.457, 4.352, 12.271], [2.347, 10.496, 7.425], [7.329, 4.22, 13.338], [4.578, 6.407, 7.904], [9.635, 3.882, 10.212], [0.535, 4.302, 10.845], [6.438, 6.454, 10.86], [9.128, 2.587, 11.107], [7.896, 7.128, 8.072], [5.435, 1.147, 6.836], [3.135, 2.264, 6.328], [9.962, 4.317, 7.116], [8.756, 0.196, 12.011], [4.354, 2.448, 8.731], [2.32, 7.533, 7.814], [6.473, 6.124, 6.146], [8.878, 5.3, 6.393], [1.109, 0.936, 5.309], [4.089, 8.421, 9.562], [0.96, 6.769, 8.289], [9.624, 3.639, 8.563], [4.681, 8.892, 7.039], [5.628, 5.337, 7.296], [1.811, 1.929, 9.115], [3.78, 10.468, 5.23], [10.376, 8.683, 11.784], [2.635, 2.049, 13.721], [1.005, 10.089, 9.828], [5.752, 5.63, 22.759], [7.007, 2.128, 24.341], [9.838, 2.072, 15.842], [5.76, 2.323, 20.544], [8.475, 5.632, 22.946], [5.753, 2.129, 22.759], [5.715, 0.379, 24.716], [0.69, 9.155, 20.55], [5.713, 7.385, 24.715], [6.81, 4.204, 19.913], [9.864, 0.305, 21.01], [0.804, 0.665, 15.206], [0.46, 3.881, 24.707], [9.591, 7.381, 23.234], [5.794, 5.466, 16.165], [1.875, 7.492, 20.72], [9.011, 0.684, 17.052], [3.55, 0.268, 19.22], [5.437, 6.942, 17.264], [7.009, 9.127, 24.341], [6.982, 7.117, 20.547], [3.227, 2.131, 22.955], [5.755, 9.126, 22.757], [9.59, 3.88, 23.233], [0.461, 0.38, 24.708], [8.766, 3.616, 17.132], [8.477, 9.13, 22.947], [3.289, 0.543, 17.286], [4.623, 9.001, 19.11], [4.339, 7.383, 23.245], [3.616, 7.805, 16.879], [8.156, 7.379, 24.764], [2.902, 3.881, 24.767], [4.501, 7.366, 21.146], [5.714, 3.883, 24.716], [1.594, 6.165, 18.354], [8.154, 3.881, 24.759], [1.752, 9.129, 24.341], [9.763, 7.546, 21.036], [0.46, 7.38, 24.708], [7.534, 1.815, 19.634], [9.608, 6.157, 15.404], [5.562, 5.619, 20.65], [4.542, 2.014, 19.109], [8.891, 0.391, 19.015], [0.503, 5.625, 22.751], [4.603, 3.905, 21.185], [1.753, 5.628, 24.339], [7.008, 5.631, 24.34], [9.677, 3.77, 21.04], [10.113, 2.118, 19.032], [1.972, 0.54, 20.496], [9.59, 0.381, 23.235], [3.225, 9.133, 22.955], [2.901, 0.381, 24.77], [3.226, 5.632, 22.953], [0.5, 2.128, 22.753], [8.156, 0.379, 24.762], [4.341, 0.381, 23.246], [4.937, 0.341, 21.041], [2.97, 7.411, 19.039], [8.492, 7.582, 19.295], [5.856, 8.941, 20.679], [4.341, 3.883, 23.244], [7.289, 7.514, 17.65], [0.767, 2.219, 20.68], [2.005, 9.192, 18.766], [0.502, 9.126, 22.753], [8.473, 2.13, 22.947], [1.754, 2.13, 24.339], [2.899, 7.381, 24.768], [8.61, 3.614, 19.189], [0.648, 5.607, 20.48], [6.277, 6.794, 13.697], [0.746, 3.384, 16.101], [7.488, 9.51, 19.687], [2.113, 6.603, 14.141], [9.913, 9.05, 18.91], [6.032, 0.366, 9.982], [1.79, 3.765, 20.284], [4.636, 6.06, 18.858], [10.484, 5.175, 16.988], [9.316, 5.634, 18.988], [5.812, 10.209, 14.547], [3.682, 3.386, 16.707], [2.14, 9.579, 16.499], [9.165, 2.053, 13.911], [7.586, 5.568, 14.94]]}, "structure_after_r2SCAN": {"cell_angstrom": [10.5, 10.5, 30.0], "elements": "O O Si O O O O O O O Si O O O Si Si O O Si Si O O Si Si O O Si O Si Si O Si Si Si Si Si O Si Si O Si O Si O O O O O Si O O O O O O Si O O O O O O O Si O O Si O O O O O O Hf Hf Hf O O O Hf O O O O O Hf O O O Hf Hf Hf O O O Hf O O O O O Hf O O O O O O O Hf O O O O Hf O Hf O O Hf Hf O O O Hf O O O O O Hf O Hf Hf Hf Hf O Hf O O O Hf O Hf Gd O O O Cs O Cs O O Gd O Cs Cs Gd O Gd", "tags": "1010001011010010111101101000001110001111111110101111000010000010000101112211222121112211111212222121121221212212111112122111222222211112111222211111111111111111", "positions_angstrom": [[8.431, 8.906, 10.046], [10.096, 2.97, 6.154], [1.104, 9.671, 11.331], [10.276, 7.886, 8.277], [8.275, 9.634, 7.634], [0.673, 5.413, 7.396], [8.457, 5.038, 10.369], [6.567, 9.819, 5.489], [1.175, 6.389, 9.836], [2.614, 9.943, 14.158], [7.968, 6.648, 6.503], [6.839, 1.91, 12.346], [10.433, 0.871, 7.698], [6.603, 4.826, 8.495], [6.306, 7.386, 12.277], [10.237, 1.318, 6.144], [4.743, 3.301, 13.131], [1.068, 0.501, 12.247], [8.489, 1.779, 12.28], [1.985, 5.196, 10.722], [8.426, 7.992, 5.647], [3.452, 2.197, 11.156], [6.213, 3.439, 12.431], [3.906, 7.888, 8.053], [3.198, 6.404, 11.16], [9.047, 0.356, 5.519], [1.273, 0.52, 8.529], [5.052, 3.951, 6.673], [8.095, 9.594, 6.021], [8.754, 8.41, 8.586], [6.051, 3.898, 10.863], [3.669, 7.924, 11.037], [3.075, 2.747, 9.677], [2.573, 0.771, 5.99], [4.541, 2.48, 7.124], [5.128, 10.182, 6.154], [2.464, 8.867, 11.552], [1.691, 0.699, 13.762], [8.786, 9.141, 11.608], [7.657, 8.329, 12.383], [6.859, 5.105, 10.119], [4.979, 8.309, 11.93], [3.238, 3.048, 12.547], [2.816, 4.317, 9.603], [2.452, 4.405, 12.214], [2.347, 10.496, 7.425], [7.256, 4.308, 13.223], [4.578, 6.407, 7.904], [9.606, 3.898, 10.194], [0.503, 4.313, 10.832], [6.41, 6.477, 10.896], [9.06, 2.557, 10.971], [7.896, 7.128, 8.072], [5.435, 1.147, 6.836], [3.135, 2.264, 6.328], [9.962, 4.317, 7.116], [8.644, 0.197, 11.937], [4.354, 2.448, 8.731], [2.32, 7.533, 7.814], [6.473, 6.124, 6.146], [8.878, 5.3, 6.393], [1.109, 0.936, 5.309], [4.09, 8.462, 9.543], [0.96, 6.769, 8.289], [9.624, 3.639, 8.563], [4.681, 8.892, 7.039], [5.628, 5.337, 7.296], [1.816, 1.906, 9.14], [3.78, 10.468, 5.23], [10.344, 8.725, 11.801], [2.509, 2.119, 13.658], [0.961, 10.022, 9.75], [5.44, 5.69, 22.221], [6.695, 2.188, 23.802], [9.623, 2.115, 15.601], [5.483, 2.383, 20.045], [8.164, 5.692, 22.407], [5.441, 2.189, 22.22], [5.403, 0.439, 24.177], [0.381, 9.188, 20.06], [5.402, 7.445, 24.176], [6.542, 4.243, 19.419], [9.538, 0.36, 20.484], [0.554, 0.696, 14.947], [0.148, 3.941, 24.168], [9.28, 7.441, 22.695], [5.461, 5.317, 15.892], [1.584, 7.565, 20.322], [8.538, 0.71, 16.595], [3.245, 0.332, 18.782], [5.128, 6.93, 16.736], [6.697, 9.187, 23.802], [6.695, 7.18, 20.023], [2.916, 2.191, 22.416], [5.444, 9.186, 22.219], [9.278, 3.94, 22.694], [0.149, 0.44, 24.169], [8.489, 3.751, 16.618], [8.165, 9.19, 22.408], [2.919, 0.554, 16.883], [4.358, 9.09, 18.604], [4.028, 7.443, 22.706], [3.302, 7.806, 16.46], [7.845, 7.439, 24.225], [2.59, 3.941, 24.228], [4.198, 7.425, 20.596], [5.402, 3.943, 24.177], [1.438, 6.24, 17.988], [7.843, 3.941, 24.221], [1.44, 9.189, 23.802], [9.444, 7.622, 20.504], [0.148, 7.44, 24.169], [7.242, 1.871, 19.142], [9.53, 6.347, 15.176], [5.316, 5.668, 20.126], [4.318, 2.022, 18.598], [8.547, 0.416, 18.531], [0.191, 5.685, 22.212], [4.327, 3.972, 20.65], [1.442, 5.688, 23.801], [6.697, 5.691, 23.802], [9.355, 3.783, 20.504], [9.794, 2.152, 18.442], [1.641, 0.606, 20.026], [9.278, 0.441, 22.696], [2.913, 9.193, 22.416], [2.589, 0.441, 24.231], [2.914, 5.692, 22.415], [0.188, 2.188, 22.214], [7.844, 0.439, 24.224], [4.029, 0.441, 22.708], [4.633, 0.388, 20.542], [2.788, 7.487, 18.712], [8.205, 7.615, 18.756], [5.576, 8.99, 20.162], [4.03, 3.943, 22.705], [7.034, 7.402, 17.09], [0.402, 2.236, 20.137], [1.756, 9.218, 18.424], [0.19, 9.186, 22.214], [8.161, 2.19, 22.408], [1.442, 2.19, 23.8], [2.588, 7.441, 24.23], [8.307, 3.665, 18.685], [0.391, 5.643, 19.989], [6.146, 6.864, 13.762], [0.562, 3.385, 15.784], [7.176, 9.516, 19.117], [1.658, 6.743, 13.82], [9.627, 9.097, 18.382], [6.021, 0.343, 9.929], [1.477, 3.737, 19.755], [4.392, 6.132, 18.39], [10.421, 5.225, 16.659], [9.048, 5.678, 18.519], [5.559, 10.495, 14.774], [3.363, 3.475, 16.412], [1.751, 9.5, 16.164], [9.071, 2.161, 13.716], [7.487, 5.532, 14.967]]}, "run_times": ["melt and quench of 2 cells with the learned potential PET-MAD, 64 runs (160 atoms): 2,176 to 5,678 s each on 4 vCPUs (AMD EPYC, Intel Xeon).", "r²SCAN relaxation in VASP, 126 runs (160 atoms): 1,190 to 7,216 s each on 16 vCPUs (AMD EPYC, Intel Xeon).", "HSE06 single point in VASP, 4 runs (160 atoms): 1,273 to 1,780 s each on 16 vCPUs (AMD EPYC, Intel Xeon)."]}